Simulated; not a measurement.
{"formula": "Cu5Zn2Si", "space_group": "I4/mmm", "property": "Bader charges", "method": {"name": "r²SCAN, with Bader's analysis of the density", "program": "our DFT code", "known_error": "In our tests on over 100 crystals, our DFT code's and VASP's mean charges of an element differed by 0.01 e in the median, and by about 0.3 e at most, in perchlorates, where our DFT code's match a calculation with all the electrons."}, "notes": ["Sites are numbered by element in the order of the structure's list, and are given only where an element's atoms differ by 0.05 e or more.", "A Bader charge is not an oxidation state: in a salt it's usually smaller, and in an alloy it also counts how the atoms share the space.", "Our own script averages the atoms' charges, and gives any maximum of the density on a bond between two like atoms of a non-metal or metalloid to those atoms.", "Electrons between the atoms, as in an electride, count as an atom's unless the density has a maximum there."], "values": {"mean_charges_e": {"Cu": -0.07, "Zn": 0.16, "Si": 0.03}, "charges_of_unlike_sites_e": {"Cu1": 0.03, "Cu2": -0.09}, "mean_basin_volumes_Å3": {"Cu": 11.7, "Zn": 12.2, "Si": 13.4}}, "structure": {"cell": {"a": 3.744, "c": 13.73}, "sites": [["Cu", "2a", 0, 0, 0], ["Cu", "8g", 0, 0.5, 0.1205], ["Zn", "4e", 0, 0, 0.2472], ["Si", "2b", 0, 0, 0.5]], "relaxed_in": "r²SCAN", "starting_structure": "a calculated one from the Alexandria database"}, "ground_state": {"method": "r²SCAN", "program": "our DFT code", "energy_above_hull_meV_per_atom": 27, "magnetic_order": "none"}, "run_times": {"this_property": ["Our DFT code, r²SCAN single point with Bader charges (8 atoms, 1,125 k-points): 27 s on 4 vCPUs (AMD EPYC)."]}}